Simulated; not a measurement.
{"formula": "C2H5NaO6P2Zn", "space_group": "P2_1/c", "property": "relaxed structure and formation energy", "method": {"name": "r²SCAN+rVV10", "program": "dft", "known_error": "On molecular and organic crystals with hydrogen in our tests, none with a Hubbard U, it put 14 formation energies 0.1 eV per atom below their measured enthalpies, and made volumes 5% too small, on average. Its competing phases and elements may have used any of our builds. Put on one zero, their energies agreed within 0.13 meV per atom in nine of ten, but about one magnetic run in fifty ended in another state."}, "notes": ["The hull is built from a list of measured and predicted phases of these elements, in the same method. Most of those were relaxed by a learned potential and then loosely by DFT, which in a few left the potential's cell as it was.", "The formation energy leaves out zero-point energy, which matters with so much hydrogen.", "The groups are judged by their atoms' distances, and leave out bonds to metals.", "A label such as H1 counts that element's sites, in the structure's order.", "Our list of phases has no other structure of this formula, so none was compared.", "The gap in r²SCAN+rVV10 is typically 20 to 30% too narrow, by our tests."], "values": {"formation_energy_eV_per_atom": -1.408, "energy_above_hull_meV_per_atom": 30, "cohesive_energy_eV_per_atom": 4.59, "band_gap_eV": 5.38, "gap_is_direct": false, "least_direct_gap_eV": 5.5, "density_g_per_cm3": 2.56, "volume_Å3_per_atom": 10.5, "magnetic_order": "none", "covalent_groups_of_non_metals_per_formula_unit": {"C2H5O6P2": 1}, "dimensions_of_bonding": 3, "is_polar": false, "nearest_neighbours_Å": {"H–O": 1.01, "H–C": 1.09, "P–O": 1.51, "Zn–O": 1.92, "Na–O": 2.28}, "neighbours": {"Na": "6 O at 2.28 to 2.68 Å", "Zn": "4 O (1 at 1.92, 1 at 1.93 and 2 at 1.95 Å) [ZnO₄ tetrahedron, angles 95 to 116°]", "H1, H2, H4 and H5": "1 C at 1.09 to 1.10 Å", "H3": "1 O at 1.01 Å, facing 1 O at 1.59 Å (O–H···O 173°)", "C1 and C2": "2 H at 1.09 to 1.10 Å (106 to 107° apart), 1 C at 1.53 Å and 1 P at 1.80 to 1.81 Å (C–C–P 111 to 115°)", "P1 and P2": "3 O at 1.51 to 1.59 Å and 1 C at 1.80 to 1.81 Å", "O1": "1 P at 1.51 Å and 1 Na at 2.28 Å", "O2, O3 and O5": "1 P at 1.53 to 1.54 Å, 1 Zn at 1.92 to 1.95 Å (P–O–Zn 123 to 128°) and 1 Na at 2.32 to 2.41 Å", "O4": "1 H at 1.01 Å, 1 P at 1.59 Å and 1 Na at 2.42 Å", "O6": "1 P at 1.52 Å, 1 Zn at 1.95 Å (P–O–Zn 122°) and 1 Na at 2.68 Å"}, "shortest_distances_of_other_pairs_Å": {"Na–Zn": 3.16}, "lowest_mixture_of_other_formulas": [{"formula": "CH4", "space_group": "I-43m", "share_of_atoms": 0.368, "formation_energy_eV_per_atom": -0.258, "structure_is_from": "the Materials Project"}, {"formula": "Zn2P2O7", "space_group": "C2/c", "share_of_atoms": 0.27, "formation_energy_eV_per_atom": -2.228, "structure_is_from": "the Materials Project"}, {"formula": "NaPO3", "space_group": "P-1", "share_of_atoms": 0.245, "formation_energy_eV_per_atom": -2.44, "structure_is_from": "the Materials Project"}, {"formula": "Na2ZnP2O7", "space_group": "P2_1/c", "share_of_atoms": 0.059, "formation_energy_eV_per_atom": -2.372, "structure_is_from": "the Materials Project"}, {"formula": "C", "share_of_atoms": 0.044}, {"formula": "ZnP2", "space_group": "P4_32_12", "share_of_atoms": 0.015, "formation_energy_eV_per_atom": -0.312, "structure_is_from": "the Materials Project"}], "energy_above_that_mixture_meV_per_atom": 30}, "measured": ["Measured at an unlisted temperature: a = 5.281 Å, b = 16.227 Å, c = 10.034 Å and β = 121.02° (Fu et al., Crystal Growth & Design, 2007; COD 4504121). The relaxed volume is 3.1% smaller. In the measured cell, the relaxed fractional coordinates put every atom but H within 0.10 Å of its measured place, and every H within 0.25 Å. A measured place of H is often rough, above all where it was found with X-rays, which hardly see H and put it too near the atom that it is bonded to.", "Measured: volume 10.84 Å³/atom (293 K, diffraction)."], "structure": {"cell": {"a": 5.235, "b": 16.1, "c": 9.866, "beta": 120.79}, "sites": [["Na", "4e", 0.2431, 0.1501, 0.3197], ["Zn", "4e", 0.4801, 0.6882, 0.3931], ["H", "4e", 0.0944, 0.5623, 0.5933], ["H", "4e", 0.2216, 0.6097, 0.7775], ["H", "4e", 0.2348, 0.5122, 0.9753], ["H", "4e", 0.2665, 0.1233, 0.675], ["H", "4e", 0.3825, 0.093, 0.869], ["C", "4e", 0.2525, 0.6078, 0.6759], ["C", "4e", 0.4265, 0.0842, 0.7727], ["P", "4e", 0.1563, 0.7082, 0.5811], ["P", "4e", 0.3345, 0.5231, 0.2192], ["O", "4e", 0.0152, 0.5382, 0.1723], ["O", "4e", 0.1478, 0.2355, 0.9459], ["O", "4e", 0.1476, 0.7005, 0.4231], ["O", "4e", 0.3802, 0.5425, 0.0753], ["O", "4e", 0.3987, 0.7309, 0.19], ["O", "4e", 0.4336, 0.0756, 0.1447]], "relaxed_in": "r²SCAN+rVV10", "before_relaxation": {"source": "a measured one from the Crystallography Open Database", "space_group": "P2_1/c", "cell": {"a": 5.281, "b": 16.227, "c": 10.034, "beta": 121.02}, "sites": [["Na", "4e", 0.2351, 0.1518, 0.3191], ["Zn", "4e", 0.4889, 0.6896, 0.3918], ["H", "4e", 0.118, 0.568, 0.594], ["H", "4e", 0.221, 0.606, 0.755], ["H", "4e", 0.262, 0.517, 0.996], ["H", "4e", 0.302, 0.113, 0.694], ["H", "4e", 0.384, 0.086, 0.855], ["C", "4e", 0.2561, 0.6062, 0.6682], ["C", "4e", 0.4239, 0.0817, 0.7768], ["P", "4e", 0.1674, 0.707, 0.5806], ["P", "4e", 0.3343, 0.5241, 0.2192], ["O", "4e", 0.0174, 0.5396, 0.1691], ["O", "4e", 0.1358, 0.2333, 0.9481], ["O", "4e", 0.1647, 0.7018, 0.4273], ["O", "4e", 0.3855, 0.5404, 0.0797], ["O", "4e", 0.4066, 0.7341, 0.1928], ["O", "4e", 0.4391, 0.077, 0.149]]}}, "notes_on_the_results": {"notes": ["DFT reaches this structure both by itself and after a learned potential has taken the relaxation's first steps. No distortion of lower symmetry was looked for, except any that an order of spins or orbitals brings, so the crystal may be unstable against one.", "Through its 6 O, Na shares edges with 1 Zn and 1 P, and corners with 2 Zn and 4 P. Through its 4 O, Zn shares an edge with 1 Na, and corners with 2 Na and 4 P. Through its 1 C and 3 O, P1 shares corners with 3 Na and 3 Zn. Through its 1 C and 3 O, P2 shares an edge with 1 Na, and corners with 1 Na and 1 Zn.", "The formation energy is relative to bcc Na, hcp Zn, H₂ molecules, graphite, black P (measured enthalpies usually start from red P or else from white P, which lies higher) and O₂ molecules.", "No moments survive from a start with parallel spins.", "The band gap is indirect, from the zone-boundary point k = (0.5, 0, 0) to Γ. The least direct gap lies at Γ. Here k is in the reciprocal axes of the conventional cell."]}, "run_times": {"relaxation_and_ground_state": ["The learned potential PET-MAD, first guess at the structure, which DFT may not use (68 atoms): 41 s on 4 vCPUs (AMD EPYC).", "r²SCAN+rVV10 single point, 3 runs (68 atoms): from 16 s (12 k-points, spin-polarised) to 22 s (56 k-points) on 16 vCPUs (AMD EPYC), summing to 54 s.", "r²SCAN+rVV10 relaxation, 2 runs (68 atoms): 33 s (12 k-points, 9 steps) and 34 s (8 k-points, 11 steps) on 16 vCPUs (AMD EPYC).", "r²SCAN+rVV10 single point with band energies, 3 runs (68 atoms, 12 k-points): from 17 s (bands at 10 k-points) to 27 s (bands at 47 k-points) on 16 vCPUs (AMD EPYC), summing to 63 s.", "Together these used 52 vCPU-minutes."]}}